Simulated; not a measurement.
{"formula": "SmAlO3", "space_group": "Pnma", "property": "relaxed structure and ground state", "method": {"name": "BEEF-vdW", "program": "VASP 6.6.1", "in_general": "The crystal is relaxed with density functional theory in VASP, a plane-wave PAW code, using BEEF-vdW, a nonlocal van der Waals functional that was trained on molecules, solids and surfaces, with spin. DFT starts from a learned potential's guess (PET-MAD or PET-OMat) where that lies near the starting structure, and from the starting structure too where the guess goes far. A few collinear magnetic orders are tried wherever a moment survives, and the relaxation keeps the starting symmetry unless such an order lowers it. All this is at 0 K, for perfectly ordered crystals, without zero-point energy, spin–orbit coupling or a Hubbard U. VASP gives the energies, forces and stresses, and our own optimiser moves the atoms and the cell, with the stress corrected for the finite cutoff.", "caveats": ["Holding 4f in the core can leave false steps in formation energy against La and Lu, which keep it in the valence. We haven't measured them in BEEF-vdW. A frozen 4f shell overstates the lanthanides' contraction. In our r²SCAN tests against measured cells, insulators' volumes were typically 2% too large with Pr or Nd and 1 to 2% too small with Dy to Tm, against 0.5% too large with Y, La or Lu.", "Our PAW files hold the 4f electrons of Sm in the core, as those of a trivalent ion, so its 4f moments and levels are left out unless a method treats that shell by name."]}, "notes": ["Sm is calculated as trivalent, with its 4f electrons held in the core, so their moment and levels are left out.", "Holding 4f in the core can leave false steps in formation energy against La and Lu, which keep it in the valence. We haven't measured them in BEEF-vdW. A frozen 4f shell overstates the lanthanides' contraction. In our r²SCAN tests against measured cells, insulators' volumes were typically 2% too large with Pr or Nd and 1 to 2% too small with Dy to Tm, against 0.5% too large with Y, La or Lu."], "structure": {"cell": {"a": 5.363, "b": 7.557, "c": 5.333}, "sites": [["Sm", "4c", 0.0332, 0.25, 0.4921], ["Al", "4a", 0, 0, 0], ["O", "4c", 0.4875, 0.25, 0.5704], ["O", "8d", 0.2193, 0.5376, 0.7201]], "relaxed_in": "BEEF-vdW", "starting_structure": "a measured one from the Crystallography Open Database", "before_relaxation": {"space_group": "Pnma", "cell": {"a": 5.29, "b": 7.474, "c": 5.291}, "sites": [["Sm", "4c", 0.024, 0.25, 0.495], ["Al", "4a", 0, 0, 0], ["O", "4c", 0.4903, 0.25, 0.5644], ["O", "8d", 0.223, 0.5335, 0.7234]]}}, "values": {"volume_Å3_per_atom": 10.81, "density_g_per_cm3": 6.92, "formation_energy_eV_per_atom": -3.301, "band_gap_eV": 4.84, "least_direct_gap_eV": 4.86, "magnetic_order_without_4f_moments": "none"}, "measured": ["Measured at an unlisted temperature: a = 5.290 Å, b = 7.474 Å and c = 5.291 Å (Marezio et al., Journal of Solid State Chemistry 4, 11, 1972; COD 1524853). The relaxed volume is 3.3% larger. In the measured cell, the relaxed fractional coordinates put every atom within 0.06 Å of its measured place."], "notes_on_the_results": {"notes": ["Relaxed SmAlO₃: space group Pnma, 20 atoms in the primitive cell, 10.81 Å³ per atom, 6.92 g/cm³", "Neighbours: Sm has 10 O at 2.35 to 3.01 Å [2 more O at 3.15 Å]. Al has 6 O (2 at 1.92 and 4 at 1.93 Å) [AlO₆ octahedron]. O1 has 2 Al at 1.93 Å (157° apart) and 4 Sm (2 at 2.35 to 2.47 and 2 at 2.96 to 3.01 Å). O2 has 2 Al at 1.92 and 1.93 Å (158° apart) and 3 Sm (1 at 2.39, 1 at 2.54 and 1 at 2.68 Å). The shortest Sm–Al distance is 3.14 Å, Sm–Sm 3.72 Å and Al–Al 3.78 Å.", "Formation energy: −3.301 eV per atom, from rhombohedral Sm (space group R-3m), fcc Al (space group Fm-3m) and O₂ molecules.", "Magnetism: no moments survive from a start with parallel spins. Sm's 4f moment is left out, since its 4f electrons are held in the core.", "Band gap (BEEF-vdW): 4.84 eV, indirect, from the zone-boundary point k = (0.5, 0, 0.5) to Γ. The least direct gap is 4.86 eV, at Γ. Here k is in the reciprocal axes of the conventional cell."]}, "run_times": {"this_calculation": ["The learned potential PET-OMat, first guess at the structure, which DFT may not use (20 atoms): 14 s on 4 vCPUs (AMD EPYC).", "VASP, BEEF-vdW single point, 2 runs (20 atoms): 44 s (96 k-points) and 51 s (24 k-points, spin-polarised, light settings) on 32 vCPUs (AMD EPYC).", "The learned potential PET-OMat, finite-difference Hessian to precondition DFT's relaxation (20 atoms): 13 s on 4 vCPUs (Intel Xeon).", "VASP, BEEF-vdW relaxation (20 atoms, 24 k-points, 3 steps): 73 s on 32 vCPUs (AMD EPYC).", "VASP, BEEF-vdW single point with band energies (20 atoms, 36 k-points, bands at 87 k-points): 81 s on 32 vCPUs (AMD EPYC).", "Together these used 2.2 vCPU-hours."]}}